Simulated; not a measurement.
{"material": "amorphous Si₉₀B₁₀ oxynitride with 20% N", "nominal_atomic_percent": {"B": 3.61, "N": 12.79, "O": 51.15, "Si": 32.46}, "how_its_cells_were_made": "The learned potential PET-MAD-S 1.6 cooled 6 melts of about 99 atoms (starting temperature 4200 to 4500 K) at 120 K/ps, with its pressure corrected to DFT's, to 45% of their starting temperature, and then to 300 K in a few ps. VASP, in r²SCAN+rVV10 without spin, then relaxed each glass's atoms and volume at 0 K. Springs kept the hot anions from pairing. So fast a quench leaves more disorder than a real glass has, and the composition may really crystallise or unmix.", "caution": "Some of these results are doubtful; see the notes after them.", "cell": "Number 3 of 6. One cell's values scatter about the glass's.", "atoms_in_the_cell": {"B": 3, "N": 13, "O": 51, "Si": 33}, "structure": {"method": "A learned potential's quench, last relaxed in r²SCAN+rVV10 by our DFT code.", "cubic_cell_side_angstrom": 11.163, "positions_angstrom": {"B": [[2.15, 3.35, 4.64], [6.42, 9.18, 10.07], [3.44, 8.85, 4.43]], "N": [[8.96, 2.39, 0.32], [0.83, 2.45, 0.72], [3.24, 7.32, 1.44], [2.51, 8.86, 10.38], [7.67, 5.75, 10.31], [4.58, 9.4, 4.59], [4.95, 2.76, 2.04], [9.62, 7.49, 0.25], [0.98, 10.36, 8.45], [6.05, 5.42, 8.48], [9.58, 5.32, 1.37], [1.54, 6.3, 10.57], [0.54, 7.23, 2.16]], "O": [[1.95, 3.75, 5.91], [6.42, 10.22, 9.18], [0.97, 4.02, 8.31], [4.68, 5.87, 6.3], [2.24, 8.34, 4.22], [8.24, 1.65, 6.43], [9.1, 7.02, 5.56], [3.7, 6.52, 8.85], [10.22, 5.05, 9.87], [6.2, 7.93, 9.59], [8.97, 7.41, 3.02], [6.42, 10.32, 2.75], [9.57, 3.66, 7.69], [10.59, 6.01, 7.44], [7.43, 3.18, 9.38], [5.42, 4.01, 10.79], [0.02, 9.52, 3.72], [8.32, 0.86, 9.38], [0.87, 11.01, 5.86], [8.29, 7.25, 8.02], [2.79, 1.19, 2.11], [6.78, 6.62, 4.61], [6.77, 10.94, 5.24], [7.36, 3.82, 2.2], [8.27, 10.34, 7.31], [10.25, 2.8, 5.31], [8.84, 5.0, 3.93], [6.75, 9.42, 0.22], [3.32, 2.83, 4.21], [10.83, 8.08, 9.22], [2.05, 0.26, 10.86], [4.75, 0.81, 3.92], [6.3, 1.59, 11.09], [4.27, 6.55, 3.86], [3.55, 2.24, 11.01], [8.81, 9.52, 9.75], [5.66, 4.35, 4.23], [1.79, 7.78, 8.01], [9.96, 2.99, 2.62], [11.14, 9.87, 10.99], [4.39, 9.86, 1.09], [1.1, 3.46, 3.74], [1.93, 9.55, 1.88], [0.06, 0.98, 3.65], [10.64, 1.3, 7.47], [2.05, 1.7, 7.56], [5.78, 7.88, 2.09], [9.42, 10.88, 5.05], [3.61, 4.03, 7.91], [5.29, 5.4, 1.83], [10.58, 8.55, 6.82]], "Si": [[5.81, 4.08, 2.63], [4.62, 6.78, 2.28], [7.96, 10.57, 8.87], [2.24, 1.59, 0.61], [5.36, 5.84, 4.85], [0.51, 8.75, 7.99], [5.06, 2.59, 0.32], [8.14, 0.08, 5.98], [3.07, 8.98, 0.84], [9.65, 2.37, 6.76], [7.77, 1.97, 10.41], [10.06, 8.79, 10.43], [10.66, 4.68, 8.36], [9.25, 5.83, 10.9], [1.17, 8.66, 3.0], [5.88, 9.39, 1.56], [8.36, 6.53, 4.27], [2.19, 3.36, 7.47], [3.92, 1.86, 3.05], [8.85, 4.29, 2.48], [1.38, 10.18, 10.15], [5.61, 10.63, 4.15], [2.4, 7.28, 9.48], [0.9, 0.54, 7.37], [9.61, 7.22, 7.05], [6.61, 4.49, 9.8], [10.97, 10.85, 4.62], [10.42, 2.46, 0.9], [10.96, 2.55, 3.9], [9.98, 6.96, 1.83], [7.08, 6.72, 9.0], [4.46, 5.45, 7.88], [1.7, 6.71, 0.95]]}}, "density": {"method": "The volume that VASP's r²SCAN+rVV10 gave after the learned potential's quench.", "known_error": "It was 4% from the measured density (root mean square) in 45 oxide glasses and dense films.", "g_per_cm3": 2.34}, "thermal_conductivity": {"method": "Calculated by the harmonic theory of Allen and Feldman, in r²SCAN+rVV10 without spin, by our plane-wave PAW DFT code. That relaxed the cell's atoms again at its volume, to 0.003 eV/Å, and found its force constants by perturbation theory, at 500 eV and Γ. They were interpolated to 4×4×4 wavevectors, with the long-ranged forces of the Born charges. A mode's diffusivity sums its couplings to the others by the heat flux, and we gave that sum's delta function a Gaussian's standard deviation of 1.6 meV, which is four spacings of the lower half of the modes. The modes have Bose–Einstein statistics, and the structure is frozen at every temperature. Anharmonicity, the long free paths of sound waves, any electrons' heat and a film's interfaces are left out.", "known_error": "It usually reads low, and it failed its check on films. For about 55 bulk oxide glasses at room temperature, it gave a median 0.8 of the measured value, and 0.65 to 1.1 for eight in ten. About a quarter of those were measured as diffusivities, which we multiplied by our own heat capacities. For 19 oxide and nitride films the median was 0.8 too, but that range was 0.5 to 1.6, and it predicted the changes between one laboratory's films no better than assuming none. In–Zn and In–Ga–Zn oxides read 0.45 to 0.75, and no oxide of Hf or Zr could be checked. Other temperatures are nearly unchecked, and the cold values can be much lower still, as Si₃N₄'s was at 100 K.", "at_300_k_w_per_m_k": 0.961, "along_x_y_and_z_at_300_k_w_per_m_k": [1.08, 0.83, 0.97], "by_temperature_w_per_m_k": {"100 K": 0.449, "150 K": 0.642, "200 K": 0.781, "250 K": 0.883, "300 K": 0.961, "400 K": 1.07, "500 K": 1.13, "600 K": 1.18}}, "dielectric_response": {"method": "Perturbation theory in r²SCAN+rVV10 by our DFT code, on a shifted 2×2×2 mesh, with the ions' part from the harmonic modes at Γ. One soft mode can dominate that part in a cell.", "known_error": "These weren't themselves checked against measurements. In 356 oxide cells both constants were a median 2% above those of a method in VASP, whose static constant erred by about 25% against measured oxides. That one was 1.6 to 1.8 times too high for five of nine films with much La or Zr, and only 0.4 to 0.6 of the four highest measured constants, those of Nb₂O₅, SrTa₂O₆, LaLuO₃ and a bismuth borate.", "electronic_dielectric_constant": 2.45, "static_dielectric_constant": 4.5, "mean_born_charges_e": {"B": 2.04, "N": -1.93, "O": -1.69, "Si": 3.19}}, "notes_on_the_results": {"caution": ["In this cell, as last relaxed in r²SCAN+rVV10 by our DFT code, boron has only two neighbours within 2 Å at 1 of 3 sites. The learned potential's fast quench often leaves such atoms, which a real glass needn't have. In r²SCAN+rVV10, cells with them typically have a harmonic mode at 1,800 to 2,100 cm⁻¹, which cells without them lack."]}, "run_times": ["r²SCAN+rVV10 relaxation, perturbation theory with a field and Allen–Feldman sums in our DFT code (100 atoms): 437 s on 16 vCPUs (AMD EPYC)."]}